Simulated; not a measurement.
{"formula": "Ba2Au5In3", "space_group": "Ibam", "property": "Bader charges", "method": {"name": "r²SCAN, with Bader's analysis of the density", "program": "our DFT code", "known_error": "In our tests on over 100 crystals, our DFT code's and VASP's mean charges of an element differed by 0.01 e in the median, and by about 0.3 e at most, in perchlorates, where our DFT code's match a calculation with all the electrons."}, "notes": ["Sites are numbered by element in the order of the structure's list, and are given only where an element's atoms differ by 0.05 e or more.", "A Bader charge is not an oxidation state: in a salt it's usually smaller, and in an alloy it also counts how the atoms share the space.", "Our own script averages the atoms' charges, and gives any maximum of the density on a bond between two like atoms of a non-metal or metalloid to those atoms.", "Electrons between the atoms, as in an electride, count as an atom's unless the density has a maximum there.", "The values leave out spin–orbit coupling."], "values": {"mean_charges_e": {"Ba": 1.37, "Au": -0.83, "In": 0.47}, "charges_of_unlike_sites_e": {"Au1": -0.93, "Au2": -0.72, "Au3": -0.88}, "mean_basin_volumes_Å3": {"Ba": 26.9, "Au": 28.0, "In": 21.4}}, "structure": {"cell": {"a": 11.172, "b": 13.324, "c": 6.943}, "sites": [["Ba", "8j", 0.2298, 0.1303, 0], ["Au", "4a", 0, 0, 0.25], ["Au", "8g", 0, 0.2822, 0.25], ["Au", "8j", 0.1582, 0.3934, 0], ["In", "4b", 0.5, 0, 0.25], ["In", "8j", 0.0997, 0.8594, 0]], "relaxed_in": "r²SCAN", "starting_structure": "a calculated one from the Alexandria database"}, "ground_state": {"method": "r²SCAN", "program": "our DFT code", "energy_above_hull_meV_per_atom": 24, "magnetic_order": "none"}, "run_times": {"this_property": ["Our DFT code, r²SCAN single point with Bader charges (20 atoms, 192 k-points): 44 s on 16 vCPUs (Intel Xeon)."]}}